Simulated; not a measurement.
{"formula": "Cs3Sn2Br4Cl3", "space_group": "Immm", "property": "electric field gradients and quadrupole couplings", "method": {"name": "r²SCAN+rVV10", "program": "dft", "known_error": "In our tests on 74 crystals, 83 quadrupole couplings of various elements lay typically 10% from the measured ones, and within 25% four times in five, though small ones can be far off."}, "notes": ["The gradients are for atoms at rest. Vzz is the tensor's principal value of largest size. A coupling is the size of eQVzz/h, for the isotope's tabulated quadrupole moment Q (Stone, IAEA, INDC(NDS)-0833, 2021). A site's number counts its element's sites in the structure's order.", "Spin–orbit coupling is left out, which can move the gradients at and beside Sn. In our tests it moved some heavy elements' by next to nothing, and Bi's in Bi₂Se₃ by over half.", "The remaining notes are on the crystal's structure and ground state.", "With spin–orbit coupling a gap in r²SCAN+rVV10 is usually too narrow, so it needn't be nearer the real one than the gap without."], "caution": "The crystal's structure or ground state is in some doubt; see the notes after the results.", "structure": {"cell": {"a": 5.521, "b": 5.759, "c": 28.812}, "sites": [["Cs", "2a", 0, 0, 0], ["Cs", "4i", 0, 0, 0.1785], ["Sn", "4i", 0, 0, 0.4031], ["Br", "4i", 0, 0, 0.3016], ["Br", "4j", 0.5, 0, 0.0916], ["Cl", "2c", 0.5, 0.5, 0], ["Cl", "4j", 0.5, 0, 0.4057]], "relaxed_in": "r²SCAN+rVV10", "starting_structure": "a calculated one from the Alexandria database"}, "values": {"sites": {"Cs1": {"Vzz_1e21_V_per_m2": -1.39, "asymmetry": 0.21, "isotope": "133Cs", "quadrupole_coupling_size_MHz": 0.115, "highest_NQR_line_MHz": 0.025}, "Cs2": {"Vzz_1e21_V_per_m2": -2.46, "asymmetry": 0.02, "isotope": "133Cs", "quadrupole_coupling_size_MHz": 0.204, "highest_NQR_line_MHz": 0.044}, "Sn": {"Vzz_1e21_V_per_m2": 1.75, "asymmetry": 0.75}, "Br1": {"Vzz_1e21_V_per_m2": 11.2, "asymmetry": 0.1, "isotope": "79Br", "quadrupole_coupling_size_MHz": 83.8, "highest_NQR_line_MHz": 42.0}, "Br2": {"Vzz_1e21_V_per_m2": 21.2, "asymmetry": 0.08, "isotope": "79Br", "quadrupole_coupling_size_MHz": 159, "highest_NQR_line_MHz": 79.4}, "Cl1": {"Vzz_1e21_V_per_m2": 9.84, "asymmetry": 0.01, "Vzz_axis": "along c (towards a neighbouring Sn)", "isotope": "35Cl", "quadrupole_coupling_size_MHz": 19.4, "highest_NQR_line_MHz": 9.71}, "Cl2": {"Vzz_1e21_V_per_m2": 9.83, "asymmetry": 0.12, "Vzz_axis": "along a (towards a neighbouring Sn)", "isotope": "35Cl", "quadrupole_coupling_size_MHz": 19.4, "highest_NQR_line_MHz": 9.73}}}, "ground_state": {"method": "r²SCAN+rVV10", "program": "dft", "energy_above_hull_meV_per_atom": 16, "magnetic_order": "none"}, "notes_on_the_results": {"notes": ["By Löwdin's projections, Cl1's p orbital along the axis of Vzz holds 1.68 electrons, and the two across it 1.90 each on average; Cl2's p orbital along the axis of Vzz holds 1.68 electrons, and the two across it 1.89 each on average. These counts move charge from anions to cations, so they compare only between sites with like neighbours, and to about 0.03 electron. In our tests such counts followed large changes of a gradient, but not always those of about 10%.", "The remaining notes are on the crystal's structure and ground state.", "The crystal's relaxation began in space group Imm2 with 12 atoms in the primitive cell, and ended within 0.03 Å of the higher symmetry of space group Immm.", "At its size, the gap in r²SCAN+rVV10 is typically 20 to 40% too narrow, by our tests, and can be under half the real one."]}, "run_times": {"this_property": ["r²SCAN+rVV10 single point with electric field gradients (12 atoms, 96 k-points): 62 s on 4 vCPUs (Intel Xeon).", "r²SCAN+rVV10 single point (12 atoms, 96 k-points): 1.7 min on 4 vCPUs (Intel Xeon).", "Together these used 11 vCPU-minutes."]}}